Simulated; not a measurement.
{"formula": "GdCuO3", "space_group": "R-3c", "property": "orbital make-up of the electronic states", "method": {"name": "r²SCAN, with Löwdin's projections of the states", "program": "our DFT code", "known_error": "In our tests on 61 crystals, our DFT code and VASP agreed within 0.05 eV on a centre and 1 point on a share nine times in ten, but another choice of orbitals often changes a share by 10 to 60% of itself, and typically moves a centre by 0.1 eV, or by 0.3 for an early metal's d and 0.7 for a metal's p."}, "notes": ["Our DFT code projects the states on free atoms' orbitals, made orthogonal by Löwdin's method, and our own script averages over energy, so counts and shares are approximate.", "A shell's centre is the mean energy of the middle 80% of its filled states, over all its element's atoms, and its marks are the means around their 10% and 90% points. Its count includes its share of the bonds, so a formally empty shell has one too.", "What a shell has below the lowest energy that is counted, as in the 2s bands of N, O and F, is left out, so its count can be short.", "r²SCAN puts Gd's filled 4f states about 3 eV too high, and its empty ones too low.", "Energies are from the valence-band top, and states are counted down to −12 eV. A shell may have gaps between its marks, so its centre is a mean and needn't be a level. Weight in a distant band can pull a mark far out, and the centre too.", "The shares of the highest filled and the lowest empty state are means over any states that are degenerate with them. Those within 0.3 eV can differ, since a flatter band nearby can outweigh that state.", "The rest of the states lies in shells that aren't named, such as most elements' outer s, or in no orbital, as between the atoms. Most metals' empty p shells aren't projected on, so their neighbours' counts and shares take in part of that weight.", "The d shell of Gd is wide enough to take in part of the neighbours' states, so its weight in the filled states can be too high.", "These states are calculated without spin–orbit coupling, which would split Gd 4f.", "The remaining notes are on the crystal's structure and ground state.", "r²SCAN can choose the wrong magnetic order, or give one to a crystal that really has none."], "caution": "The crystal's structure or ground state is in some doubt; see the notes after the results.", "values": {"filled_shells": {"Gd 5d": {"electrons_per_atom": 1.2, "centre_eV": -3.33, "lower_mark_eV": -5.7, "upper_mark_eV": -1.4}, "Gd 4f": {"electrons_per_atom": 7.1, "centre_eV": -3.32, "lower_mark_eV": -3.6, "upper_mark_eV": -2.8}, "Cu 3d": {"electrons_per_atom": 8.9, "centre_eV": -3.74, "lower_mark_eV": -5.8, "upper_mark_eV": -1.4}, "O 2p": {"electrons_per_atom": 4.9, "centre_eV": -3.01, "lower_mark_eV": -5.8, "upper_mark_eV": -1.0}}, "shares_within_0.3_eV_of_the_valence_band_top_percent": {"O 2p": 71, "Cu 3d": 24, "Gd 5d": 1, "Gd 4f": 1, "the rest": 3}, "shares_within_0.3_eV_of_the_conduction_band_bottom_percent": {"Cu 3d": 47, "O 2p": 45, "Gd 5d": 1, "Gd 4f": 1, "the rest": 6}, "shares_of_the_highest_filled_state_percent": {"O 2p": 73, "Cu 3d": 23, "Gd 5d": 1, "Gd 4f": 1, "the rest": 3}, "shares_of_the_lowest_empty_state_percent": {"Cu 3d": 49, "O 2p": 42, "Gd 5d": 1, "Gd 4f": 1, "the rest": 8}}, "structure": {"cell": {"a": 5.44, "c": 12.682}, "sites": [["Gd", "6a", 0, 0, 0.25], ["Cu", "6b", 0, 0, 0], ["O", "18e", 0.4195, 0, 0.25]], "relaxed_in": "r²SCAN", "starting_structure": "a calculated one from the Alexandria database"}, "ground_state": {"method": "r²SCAN", "program": "our DFT code", "energy_above_hull_meV_per_atom": 44, "magnetic_order": "antiferromagnetic"}, "notes_on_the_results": {"notes": ["The remaining notes are on the crystal's structure and ground state.", "Another structure of this formula, one built by analogy in space group Pnma, lies 16 meV per atom below the crystal.", "Without a U, the gap in r²SCAN of a compound with moments on an open d shell can be several times too narrow."]}, "run_times": {"this_property": ["Our DFT code, r²SCAN single point with density of states (10 atoms, 7×7×7 k-mesh, 13×13×13 k-mesh for the density of states, spin-polarised): 71 s on 16 vCPUs (AMD EPYC)."]}}